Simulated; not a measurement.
{"formula": "Y2ScZrO", "space_group": "P4/mmm", "property": "relaxed structure and formation energy", "method": {"name": "r²SCAN", "program": "dft", "known_error": "On compounds other than oxides and halides in our tests, it missed measured formation enthalpies by 0.06 eV per atom and volumes by 1.6% on average. Its competing phases and elements may have used any of our builds. Put on one zero, their energies agreed within 0.13 meV per atom in nine of ten, but about one magnetic run in fifty ended in another state."}, "notes": ["A learned potential took the relaxation's first steps, and DFT finished it. No distortion of lower symmetry was looked for, except any that an order of spins or orbitals brings, so the crystal may be unstable against one.", "The hull is built from a list of measured and predicted phases of these elements, in the same method. Most of those were relaxed by a learned potential and then loosely by DFT, which in a few left the potential's cell as it was.", "In our tests the cohesive energies of 22 transition metals missed by 0.4 eV per atom on average, and a compound carries its elements' errors in proportion.", "The states at the Fermi level are averaged over about 0.1 eV.", "Our list of phases has no other structure of this formula, so none was compared.", "r²SCAN can give a metal moments that are too large, or that the real one lacks, and can choose the wrong order."], "values": {"formation_energy_eV_per_atom": -1.187, "energy_above_hull_meV_per_atom": 109, "cohesive_energy_eV_per_atom": 5.35, "band_gap_eV": 0.0, "states_at_fermi_level_per_eV_per_atom": 0.97, "unenhanced_sommerfeld_coefficient_mJ_per_K2_per_mol_of_atoms": 2.29, "density_g_per_cm3": 5.04, "volume_Å3_per_atom": 21.76, "magnetic_order": "antiferromagnetic", "kind_of_order_is_decided_in_this_method": true, "net_moment_μB_per_formula_unit": 0.0, "dimensions_of_bonding": 3, "is_polar": false, "nearest_neighbours_Å": {"Sc–O": 2.16, "Y–O": 2.51, "Y–Zr": 3.31}, "neighbours": {"Y": "2 O at 2.51 Å (180° apart), 4 Sc at 3.31 Å, 4 Zr at 3.31 Å and 4 Y at 3.55 Å", "Sc": "2 O at 2.16 Å (180° apart), 8 Y at 3.31 Å and 4 Zr at 3.55 Å", "Zr": "8 Y at 3.31 Å and 4 Sc at 3.55 Å [cuboctahedron]", "O": "2 Sc at 2.16 Å (180° apart) and 4 Y at 2.51 Å [OSc₂Y₄ octahedron]"}, "lowest_mixture_of_other_formulas": [{"formula": "Y3ScO6", "space_group": "R-3", "share_of_atoms": 0.333, "formation_energy_eV_per_atom": -3.873, "structure_is_by_analogy": true}, {"formula": "Y", "share_of_atoms": 0.3}, {"formula": "ScZr8", "space_group": "P6/mmm", "share_of_atoms": 0.225, "formation_energy_eV_per_atom": -0.02, "structure_is_by_analogy": true}, {"formula": "Sc", "share_of_atoms": 0.142}], "energy_above_that_mixture_meV_per_atom": 109}, "structure": {"cell": {"a": 5.016, "c": 4.324}, "sites": [["Y", "2e", 0, 0.5, 0.5], ["Sc", "1a", 0, 0, 0], ["Zr", "1c", 0.5, 0.5, 0], ["O", "1b", 0, 0, 0.5]], "relaxed_in": "r²SCAN", "before_relaxation": {"source": "a calculated one from the Alexandria database", "space_group": "P4/mmm", "cell": {"a": 4.961, "c": 4.353}, "sites": [["Y", "2e", 0, 0.5, 0.5], ["Sc", "1a", 0, 0, 0], ["Zr", "1c", 0.5, 0.5, 0], ["O", "1b", 0, 0, 0.5]]}}, "notes_on_the_results": {"notes": ["The formation energy is relative to hcp Y (ferromagnetic in r²SCAN, unlike the real metal; the moments lower that metal by about 40 meV per Y atom), hcp Sc (ferromagnetic in r²SCAN, unlike the real metal; the moments lower that metal by about 40 meV per Sc atom), ω-Zr (lower in r²SCAN than its usual form) and O₂ molecules."]}, "run_times": {"relaxation_and_ground_state": ["The learned potential PET-MAD, first guess at the structure, which DFT may not use (5 atoms): 12 s on 4 vCPUs (AMD EPYC).", "r²SCAN single point, 10 runs: from 6 s (5 atoms, 288 k-points, light settings) to 20 s (10 atoms, 144 k-points, spin-polarised, light settings) on 4 vCPUs (AMD EPYC), summing to 2.0 min.", "r²SCAN single point (10 atoms, 392 k-points, spin-polarised): 11 s on 16 vCPUs (AMD EPYC).", "r²SCAN relaxation, 2 runs (5 atoms, 360 k-points, spin-polarised, 5 steps): 21 s each on 4 vCPUs (AMD EPYC).", "r²SCAN relaxation (10 atoms, 192 k-points, spin-polarised, 5 steps): 26 s on 16 vCPUs (AMD EPYC).", "r²SCAN single point (10 atoms, 144 k-points, spin-polarised, light settings): 37 s on 4 vCPUs (AMD EPYC).", "r²SCAN single point with band energies (10 atoms, 392 k-points, bands at 123 k-points, spin-polarised): 12 s on 16 vCPUs (AMD EPYC).", "Together these used 27 vCPU-minutes."]}}